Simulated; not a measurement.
{"formula": "Pb3(AsO4)2", "space_group": "R-3m", "property": "surface energy and band edges", "of": {"face": "(2 0 -2 5)", "termination": "O, with 3 O at 0.46 Å beneath it as cut"}, "method": {"name": "r²SCAN on a slab", "program": "dft"}, "notes": ["The slab is bare and stoichiometric. A learned potential (PET-OMat) chose its cut and starting positions, from which r²SCAN relaxed it, with its middle held.", "The values leave out spin–orbit coupling.", "The remaining notes are on the crystal's structure and ground state.", "The gap in r²SCAN is typically 20 to 30% too narrow, by our tests.", "With spin–orbit coupling a gap in r²SCAN is usually too narrow, so it needn't be nearer the real one than the gap without."], "caution": "Some of these results are doubtful; see the notes after them.", "structure": {"cell": {"a": 5.658, "c": 20.4}, "sites": [["Pb", "3a", 0, 0, 0], ["Pb", "6c", 0, 0, 0.2069], ["As", "6c", 0, 0, 0.4044], ["O", "6c", 0, 0, 0.3219], ["O", "18h", 0.1703, 0.8297, 0.0989]], "relaxed_in": "r²SCAN", "starting_structure": "a calculated one from the Materials Cloud three-dimensional crystals database, as copied in the data set Massive Atomic Diversity", "slab": {"atoms": 104, "thickness_A": 16.8, "surface_cell": {"a": 5.66, "b": 16.11, "gamma": 100.1}}}, "values": {"surface_energy_J_per_m2": null, "ionisation_energy_eV": null, "electron_affinity_eV": null}, "ground_state": {"method": "r²SCAN", "program": "dft", "energy_above_hull_meV_per_atom": 22, "magnetic_order": "none"}, "notes_on_the_results": {"notes": ["More than 3.5 Å below the face, neighbouring atoms move 0.6 Å against each other as the slab relaxes, so it may no longer be a piece of this crystal. So its figures are unreliable, and none is given as a value.", "The cut breaks 6.7 Pb–O (2.34 to 2.62 Å) and 2.2 As–O (1.70 Å) bonds per nm², besides 11.1 Pb–O (2.77 to 2.88 Å) contacts, for the two new faces together.", "The remaining notes are on the crystal's structure and ground state.", "The crystal lies 22 meV per atom above another structure of this formula, a measured one (COD 8103732) in space group P2_1/c."], "on_the_method": {"known_error": "None applies, since it gives no value."}}, "run_times": {"this_property": ["The learned potential PET-OMat, first guess at the structure, which DFT may not use (13 atoms): 18 s on 4 vCPUs (Intel Xeon).", "The learned potential PET-OMat, screening and relaxations of candidate slabs, 3 runs (at most 128 atoms): from 2.5 min (1 face) to 10 min (13 faces) on 16 vCPUs (AMD EPYC), summing to 18 min.", "r²SCAN relaxation in a fixed cell, 4 runs (cell with vacuum): from 40 s (104 atoms, 3 k-points, 13 steps) to 81 s (65 atoms, 3 k-points, 14 steps) on 16 vCPUs, summing to 3.8 min.", "r²SCAN single point, 7 runs: from 12 s (65 atoms, 12 k-points, cell with vacuum) to 12 min (104 atoms, 40 k-points, cell with vacuum) on 16 vCPUs, summing to 20 min.", "r²SCAN single point, 3 runs: from 12 s (13 atoms, 96 k-points) to 60 s (39 atoms, 6 k-points, cell with vacuum) on 4 vCPUs (Intel Xeon), summing to 87 s.", "r²SCAN single point with band energies, 2 runs (cell with vacuum): 64 s (65 atoms, 12 k-points, bands at 18 k-points) and 3.4 min (104 atoms, 8 k-points, bands at 22 k-points) on 16 vCPUs (Intel Xeon).", "r²SCAN single point with band energies, 2 runs (13 atoms, bands at 1 k-point): 4 s (36 k-points) and 5 s (49 k-points) on 4 vCPUs (Intel Xeon).", "HSE06 single point with band energies (13 atoms, 36 k-points, bands at 4 k-points): 20 s on 16 vCPUs (Intel Xeon).", "HSE06 single point (39 atoms, 6 k-points, cell with vacuum): 1.7 min on 16 vCPUs (Intel Xeon).", "Together these used 13 vCPU-hours.", "These runs were for 3 cuts of its faces together."]}}